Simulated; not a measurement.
{"formula": "WCrP", "space_group": "Pnma", "property": "altermagnetism and spin splitting", "method": {"name": "r²SCAN", "program": "dft", "known_error": "Its classing of a given order agreed with a second analysis for all 137 antiferromagnets in our tests, so it is as sure as the calculated order and structure."}, "notes": ["The values leave out spin–orbit coupling.", "The remaining notes are on the crystal's structure and ground state.", "r²SCAN puts the magnetic metals Cr, Fe and Co too low in energy beside many of their compounds, so one that has been made can seem unstable, most of all where that element is among its competing phases.", "r²SCAN can give a metal moments that are too large, or that the real one lacks, and can choose the wrong order."], "caution": "The crystal's structure or ground state is in some doubt; see the notes after the results.", "values": {"is_altermagnet": false, "largest_spin_moment_within_a_sphere_μB": 1.59, "best_other_order_less_best_altermagnet_meV_per_magnetic_atom": -18}, "structure": {"cell": {"a": 6.241, "b": 3.409, "c": 7.207}, "sites": [["W", "4c", 0.0284, 0.25, 0.1609], ["Cr", "4c", 0.1437, 0.25, 0.5594], ["P", "4c", 0.2711, 0.25, 0.8636]], "relaxed_in": "r²SCAN", "starting_structure": "a calculated one from the Alexandria database"}, "ground_state": {"method": "r²SCAN", "program": "dft", "energy_above_hull_meV_per_atom": 136, "magnetic_order": "antiferromagnetic"}, "notes_on_the_results": {"notes": ["In the calculated order, spins are parallel out to 3.41 Å, and opposed in half of the Cr–Cr pairs at 4.16 Å and in half at 4.20 Å. The real crystal's pattern can be another.", "It isn't an altermagnet, since a translation takes one spin's atoms to the other's, which makes the two spins' bands the same at every k-point. Of the orders that were searched, the best altermagnet lies 18 meV per Cr higher. That compares the best order of each sort on the structure and k-points of the search's rougher runs, and so leaves out what each gains by relaxing.", "The remaining notes are on the crystal's structure and ground state.", "In its magnetic order, a distortion shifts atoms by up to 0.03 Å, which is averaged out in the structure that is given."]}}